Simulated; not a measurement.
{"series": "interstitial O beside site 221 in a stack of amorphous HfO₂ on amorphous Al₂O₃, and in stacks made from the same glass, by the share of Zr among Hf and Zr", "what_changes": "the share of Zr among Hf and Zr, and with it the glass's own bonds and built-in field, as it rearranged when its cations were replaced. So a change between members is partly an accident of this small cell, and needn't have the sign of the mean over a film", "about": "These values are gathered from the members' own records, and the series may have further members that aren't given here. A pair of members is compared in the methods that have both. The methods disagree on it if two put it in opposite orders, each by more than any stated margin, and it's otherwise too close to tell if one is within that margin. Signs are counted likewise. A percentage is null where the mean size is within the margin. Agreement between methods doesn't show that they're right.", "quantities": [{"quantity": "the formation energy of charge −2, in eV, with atoms exchanged with their elements and the Fermi level at the valence edge that each member names", "methods_and_checks": ["Plane-wave PAW DFT, with waves that fade out about a cutoff of 510 eV and end at 561, the one k-point (¼, ¼, ¼) and 0.01 eV of Gaussian smearing. The meta-GGA r²SCAN and the screened hybrid HSE06 each relaxed all the atoms, at a fixed lattice. Each cell is a periodic stack of 200 to 350 atoms or so, and a charge's images are corrected for in a model of layered dielectrics. Each charge has the lowest form that a search found near that site with the charge kept at the defect. Where a level lies outside the stack's gap, one of its charges is only metastable, and may lie several eV over a form that gives its carrier to the bands. A layer's band edges are calculated apart, in the same functional on a k-mesh, and lined up by the potential at its inner atoms. They are the bulk material's, and lack a thin layer's confinement, though a monolayer's are those of the lone sheet. A crystal's have r²SCAN's shift from spin–orbit coupling, which nothing else has, and a glass's lie in the tails of its bands. Against 10 measured levels of dangling bonds at Si and SiC under SiO₂, HSE06 was 0.58 eV off on average (28% of the gap). That failed our check, as it did no better between like cases than predicting no change. On Si its +1/0 levels were on average 0.31 eV too low (28%), and its 0/−1 levels 0.13 eV too high (12%). On SiC those of a C adatom over a second-layer C, which may not be the measured centre, were 2.01 eV too high (62%). Against 46 measured levels of main-group defects in bulk crystals, placed in the middle of such stacks' channels, HSE06 gave a value for 43, and was 0.13 eV off on average (7% of the gap). That missed our marks, but beat predicting no change between like cases. Against 24 measured levels of transition metals placed likewise, HSE06 was 0.18 eV off on average (13% of the gap). That passed our check. Against 9 measured levels in insulators, which are less surely assigned, HSE06 gave a value for 7, and was 0.54 eV off on average (8% of the insulator's calculated gap), mostly too low. That missed our marks, but beat predicting no change between like cases. Against 36 measured valence offsets at insulators, HSE06 was 0.73 eV off on average (36% of their size), mostly too low. That missed our marks, but beat predicting no change between like cases. HSE06's isotropic hyperfine couplings were a median of 22% from 9 measured ones. That missed our marks, but beat predicting no change between like cases."], "members": [{"member": "0%: interstitial O, 1.0 Å into the amorphous Al₂O₃ from interface 1, amorphous HfO₂ under amorphous Al₂O₃ (started beside O221), from the valence edge of amorphous HfO₂", "note": "A cell of twice the area moves HSE06's energy of charge −2 by +0.29 eV, so the values aren't converged to better than that. In HSE06's charge −1 the atoms that have moved or rebonded reach nearly or right across the cell, so that form may need its own periodic images. "}, {"member": "100%: interstitial O, 0.9 Å into the amorphous Al₂O₃ from interface 1, amorphous ZrO₂ under amorphous Al₂O₃ (started beside O221), from the valence edge of amorphous ZrO₂", "note": "In charge +1 the atoms ended in different forms in HSE06 and r²SCAN, so part of their difference is one of structure. In HSE06's charge −2 the stack has rebonded well beyond the defect, and an atom over 5 Å away has moved by over 1 Å. Its energy and levels include that rearrangement. In HSE06's charge +1 the added atom has displaced one of the stack's own, which leaves O221 as the interstitial. In HSE06's charge +2 the added atom has pushed one of the stack's own over 2 Å away. The place given is the added atom's, and the trap may lie several Å from it. In HSE06's charge −1 and −2 the atoms that have moved or rebonded reach nearly or right across the cell, so that form may need its own periodic images. ", "HSE06": 3.52, "HISS": 4.63, "r²SCAN": 1.84}]}, {"quantity": "the formation energy of charge −1, in eV, with atoms exchanged with their elements and the Fermi level at the valence edge that each member names", "methods_and_checks": ["Plane-wave PAW DFT, with waves that fade out about a cutoff of 510 eV and end at 561, the one k-point (¼, ¼, ¼) and 0.01 eV of Gaussian smearing. The meta-GGA r²SCAN and the screened hybrid HSE06 each relaxed all the atoms, at a fixed lattice. Each cell is a periodic stack of 200 to 350 atoms or so, and a charge's images are corrected for in a model of layered dielectrics. Each charge has the lowest form that a search found near that site with the charge kept at the defect. Where a level lies outside the stack's gap, one of its charges is only metastable, and may lie several eV over a form that gives its carrier to the bands. A layer's band edges are calculated apart, in the same functional on a k-mesh, and lined up by the potential at its inner atoms. They are the bulk material's, and lack a thin layer's confinement, though a monolayer's are those of the lone sheet. A crystal's have r²SCAN's shift from spin–orbit coupling, which nothing else has, and a glass's lie in the tails of its bands. Against 10 measured levels of dangling bonds at Si and SiC under SiO₂, HSE06 was 0.58 eV off on average (28% of the gap). That failed our check, as it did no better between like cases than predicting no change. On Si its +1/0 levels were on average 0.31 eV too low (28%), and its 0/−1 levels 0.13 eV too high (12%). On SiC those of a C adatom over a second-layer C, which may not be the measured centre, were 2.01 eV too high (62%). Against 46 measured levels of main-group defects in bulk crystals, placed in the middle of such stacks' channels, HSE06 gave a value for 43, and was 0.13 eV off on average (7% of the gap). That missed our marks, but beat predicting no change between like cases. Against 24 measured levels of transition metals placed likewise, HSE06 was 0.18 eV off on average (13% of the gap). That passed our check. Against 9 measured levels in insulators, which are less surely assigned, HSE06 gave a value for 7, and was 0.54 eV off on average (8% of the insulator's calculated gap), mostly too low. That missed our marks, but beat predicting no change between like cases. Against 36 measured valence offsets at insulators, HSE06 was 0.73 eV off on average (36% of their size), mostly too low. That missed our marks, but beat predicting no change between like cases. HSE06's isotropic hyperfine couplings were a median of 22% from 9 measured ones. That missed our marks, but beat predicting no change between like cases."], "members": [{"member": "0%: interstitial O, 1.1 Å into the amorphous Al₂O₃ from interface 1, amorphous HfO₂ under amorphous Al₂O₃ (started beside O221), from the valence edge of amorphous HfO₂", "note": "A cell of twice the area moves HSE06's energy of charge −2 by +0.29 eV, so the values aren't converged to better than that. In HSE06's charge −1 the atoms that have moved or rebonded reach nearly or right across the cell, so that form may need its own periodic images. ", "HSE06": 3.08, "HISS": 3.68, "r²SCAN": 1.88}, {"member": "100%: interstitial O, 1.1 Å into the amorphous Al₂O₃ from interface 1, amorphous ZrO₂ under amorphous Al₂O₃ (started beside O221), from the valence edge of amorphous ZrO₂", "note": "In charge +1 the atoms ended in different forms in HSE06 and r²SCAN, so part of their difference is one of structure. In HSE06's charge −2 the stack has rebonded well beyond the defect, and an atom over 5 Å away has moved by over 1 Å. Its energy and levels include that rearrangement. In HSE06's charge +1 the added atom has displaced one of the stack's own, which leaves O221 as the interstitial. In HSE06's charge +2 the added atom has pushed one of the stack's own over 2 Å away. The place given is the added atom's, and the trap may lie several Å from it. In HSE06's charge −1 and −2 the atoms that have moved or rebonded reach nearly or right across the cell, so that form may need its own periodic images. ", "HSE06": 2.91, "HISS": 3.54, "r²SCAN": 1.76}], "agreement": {"margin": 0.05, "all methods": {"on_each_member's_sign": {"agree": 2, "disagree": 0}, "on_each_pair's_order": {"agree": 1, "disagree": 0}}, "HISS against HSE06": {"on_each_member's_sign": {"agree": 2, "disagree": 0}, "on_each_pair's_order": {"agree": 1, "disagree": 0}, "mean_difference": 0.615, "mean_absolute_difference_as_percent_of_the_mean_size": 20.5, "mean_absolute_difference_in_changes_between_members_as_percent_of_their_mean_size": 17.6}, "r²SCAN against HSE06": {"on_each_member's_sign": {"agree": 2, "disagree": 0}, "on_each_pair's_order": {"agree": 1, "disagree": 0}, "mean_difference": -1.18, "mean_absolute_difference_as_percent_of_the_mean_size": 39.2, "mean_absolute_difference_in_changes_between_members_as_percent_of_their_mean_size": 29.4}}}, {"quantity": "the formation energy of charge 0, in eV, with atoms exchanged with their elements", "methods_and_checks": ["Plane-wave PAW DFT, with waves that fade out about a cutoff of 510 eV and end at 561, the one k-point (¼, ¼, ¼) and 0.01 eV of Gaussian smearing. The meta-GGA r²SCAN and the screened hybrid HSE06 each relaxed all the atoms, at a fixed lattice. Each cell is a periodic stack of 200 to 350 atoms or so, and a charge's images are corrected for in a model of layered dielectrics. Each charge has the lowest form that a search found near that site with the charge kept at the defect. Where a level lies outside the stack's gap, one of its charges is only metastable, and may lie several eV over a form that gives its carrier to the bands. A layer's band edges are calculated apart, in the same functional on a k-mesh, and lined up by the potential at its inner atoms. They are the bulk material's, and lack a thin layer's confinement, though a monolayer's are those of the lone sheet. A crystal's have r²SCAN's shift from spin–orbit coupling, which nothing else has, and a glass's lie in the tails of its bands. Against 10 measured levels of dangling bonds at Si and SiC under SiO₂, HSE06 was 0.58 eV off on average (28% of the gap). That failed our check, as it did no better between like cases than predicting no change. On Si its +1/0 levels were on average 0.31 eV too low (28%), and its 0/−1 levels 0.13 eV too high (12%). On SiC those of a C adatom over a second-layer C, which may not be the measured centre, were 2.01 eV too high (62%). Against 46 measured levels of main-group defects in bulk crystals, placed in the middle of such stacks' channels, HSE06 gave a value for 43, and was 0.13 eV off on average (7% of the gap). That missed our marks, but beat predicting no change between like cases. Against 24 measured levels of transition metals placed likewise, HSE06 was 0.18 eV off on average (13% of the gap). That passed our check. Against 9 measured levels in insulators, which are less surely assigned, HSE06 gave a value for 7, and was 0.54 eV off on average (8% of the insulator's calculated gap), mostly too low. That missed our marks, but beat predicting no change between like cases. Against 36 measured valence offsets at insulators, HSE06 was 0.73 eV off on average (36% of their size), mostly too low. That missed our marks, but beat predicting no change between like cases. HSE06's isotropic hyperfine couplings were a median of 22% from 9 measured ones. That missed our marks, but beat predicting no change between like cases."], "members": [{"member": "0%: interstitial O, 1.5 Å into the amorphous Al₂O₃ from interface 1, amorphous HfO₂ under amorphous Al₂O₃ (started beside O221), from the valence edge of amorphous HfO₂", "note": "A cell of twice the area moves HSE06's energy of charge −2 by +0.29 eV, so the values aren't converged to better than that. In HSE06's charge −1 the atoms that have moved or rebonded reach nearly or right across the cell, so that form may need its own periodic images. ", "HSE06": 0.32, "HISS": 0.26, "r²SCAN": 0.18}, {"member": "100%: interstitial O, 1.5 Å into the amorphous Al₂O₃ from interface 1, amorphous ZrO₂ under amorphous Al₂O₃ (started beside O221), from the valence edge of amorphous ZrO₂", "note": "In charge +1 the atoms ended in different forms in HSE06 and r²SCAN, so part of their difference is one of structure. In HSE06's charge −2 the stack has rebonded well beyond the defect, and an atom over 5 Å away has moved by over 1 Å. Its energy and levels include that rearrangement. In HSE06's charge +1 the added atom has displaced one of the stack's own, which leaves O221 as the interstitial. In HSE06's charge +2 the added atom has pushed one of the stack's own over 2 Å away. The place given is the added atom's, and the trap may lie several Å from it. In HSE06's charge −1 and −2 the atoms that have moved or rebonded reach nearly or right across the cell, so that form may need its own periodic images. ", "HSE06": 0.48, "HISS": 0.44, "r²SCAN": 0.3}], "agreement": {"margin": 0.05, "all methods": {"on_each_member's_sign": {"agree": 2, "disagree": 0}, "on_each_pair's_order": {"agree": 1, "disagree": 0}}, "HISS against HSE06": {"on_each_member's_sign": {"agree": 2, "disagree": 0}, "on_each_pair's_order": {"agree": 1, "disagree": 0}, "mean_difference": -0.05, "mean_absolute_difference_as_percent_of_the_mean_size": 12.5, "mean_absolute_difference_in_changes_between_members_as_percent_of_their_mean_size": 12.5}, "r²SCAN against HSE06": {"on_each_member's_sign": {"agree": 2, "disagree": 0}, "on_each_pair's_order": {"agree": 1, "disagree": 0}, "mean_difference": -0.16, "mean_absolute_difference_as_percent_of_the_mean_size": 40.0, "mean_absolute_difference_in_changes_between_members_as_percent_of_their_mean_size": 25.0}}}, {"quantity": "the level 0/−1, in eV over the valence edge that each member names", "methods_and_checks": ["Plane-wave PAW DFT, with waves that fade out about a cutoff of 510 eV and end at 561, the one k-point (¼, ¼, ¼) and 0.01 eV of Gaussian smearing. The meta-GGA r²SCAN and the screened hybrid HSE06 each relaxed all the atoms, at a fixed lattice. Each cell is a periodic stack of 200 to 350 atoms or so, and a charge's images are corrected for in a model of layered dielectrics. Each charge has the lowest form that a search found near that site with the charge kept at the defect. Where a level lies outside the stack's gap, one of its charges is only metastable, and may lie several eV over a form that gives its carrier to the bands. A layer's band edges are calculated apart, in the same functional on a k-mesh, and lined up by the potential at its inner atoms. They are the bulk material's, and lack a thin layer's confinement, though a monolayer's are those of the lone sheet. A crystal's have r²SCAN's shift from spin–orbit coupling, which nothing else has, and a glass's lie in the tails of its bands. Against 10 measured levels of dangling bonds at Si and SiC under SiO₂, HSE06 was 0.58 eV off on average (28% of the gap). That failed our check, as it did no better between like cases than predicting no change. On Si its +1/0 levels were on average 0.31 eV too low (28%), and its 0/−1 levels 0.13 eV too high (12%). On SiC those of a C adatom over a second-layer C, which may not be the measured centre, were 2.01 eV too high (62%). Against 46 measured levels of main-group defects in bulk crystals, placed in the middle of such stacks' channels, HSE06 gave a value for 43, and was 0.13 eV off on average (7% of the gap). That missed our marks, but beat predicting no change between like cases. Against 24 measured levels of transition metals placed likewise, HSE06 was 0.18 eV off on average (13% of the gap). That passed our check. Against 9 measured levels in insulators, which are less surely assigned, HSE06 gave a value for 7, and was 0.54 eV off on average (8% of the insulator's calculated gap), mostly too low. That missed our marks, but beat predicting no change between like cases. Against 36 measured valence offsets at insulators, HSE06 was 0.73 eV off on average (36% of their size), mostly too low. That missed our marks, but beat predicting no change between like cases. HSE06's isotropic hyperfine couplings were a median of 22% from 9 measured ones. That missed our marks, but beat predicting no change between like cases."], "members": [{"member": "0%: interstitial O, in charge 0, 1.5 Å into the amorphous Al₂O₃ from interface 1, amorphous HfO₂ under amorphous Al₂O₃; in charge −1, 1.1 Å into the amorphous Al₂O₃ from interface 1, amorphous HfO₂ under amorphous Al₂O₃ (started beside O221), from the valence edge of amorphous HfO₂", "note": "In HSE06 these two charges are never the lowest together. A cell of twice the area moves HSE06's energy of charge −2 by +0.29 eV, so the values aren't converged to better than that. In HSE06's charge −1 the atoms that have moved or rebonded reach nearly or right across the cell, so that form may need its own periodic images. ", "HSE06": 2.76, "HISS": 3.41, "TASK": 1.72, "r²SCAN": 1.7}, {"member": "100%: interstitial O, in charge 0, 1.5 Å into the amorphous Al₂O₃ from interface 1, amorphous ZrO₂ under amorphous Al₂O₃; in charge −1, 1.1 Å into the amorphous Al₂O₃ from interface 1, amorphous ZrO₂ under amorphous Al₂O₃ (started beside O221), from the valence edge of amorphous ZrO₂", "note": "In HSE06 these two charges are never the lowest together. In charge +1 the atoms ended in different forms in HSE06 and r²SCAN, so part of their difference is one of structure. In HSE06's charge −2 the stack has rebonded well beyond the defect, and an atom over 5 Å away has moved by over 1 Å. Its energy and levels include that rearrangement. In HSE06's charge +1 the added atom has displaced one of the stack's own, which leaves O221 as the interstitial. In HSE06's charge +2 the added atom has pushed one of the stack's own over 2 Å away. The place given is the added atom's, and the trap may lie several Å from it. In HSE06's charge −1 and −2 the atoms that have moved or rebonded reach nearly or right across the cell, so that form may need its own periodic images. ", "HSE06": 2.42, "HISS": 3.1, "TASK": 1.1, "r²SCAN": 1.46}], "agreement": {"margin": 0.05, "HISS against HSE06": {"on_each_member's_sign": {"agree": 2, "disagree": 0}, "on_each_pair's_order": {"agree": 1, "disagree": 0}, "mean_difference": 0.665, "mean_absolute_difference_as_percent_of_the_mean_size": 25.7, "mean_absolute_difference_in_changes_between_members_as_percent_of_their_mean_size": 8.8}, "TASK against HSE06": {"on_each_member's_sign": {"agree": 2, "disagree": 0}, "on_each_pair's_order": {"agree": 1, "disagree": 0}, "mean_difference": -1.18, "mean_absolute_difference_as_percent_of_the_mean_size": 45.6, "mean_absolute_difference_in_changes_between_members_as_percent_of_their_mean_size": 82.4}, "r²SCAN against HSE06": {"on_each_member's_sign": {"agree": 2, "disagree": 0}, "on_each_pair's_order": {"agree": 1, "disagree": 0}, "mean_difference": -1.01, "mean_absolute_difference_as_percent_of_the_mean_size": 39.0, "mean_absolute_difference_in_changes_between_members_as_percent_of_their_mean_size": 29.4}}}, {"quantity": "the level 0/−2, in eV over the valence edge that each member names", "methods_and_checks": ["Plane-wave PAW DFT, with waves that fade out about a cutoff of 510 eV and end at 561, the one k-point (¼, ¼, ¼) and 0.01 eV of Gaussian smearing. The meta-GGA r²SCAN and the screened hybrid HSE06 each relaxed all the atoms, at a fixed lattice. Each cell is a periodic stack of 200 to 350 atoms or so, and a charge's images are corrected for in a model of layered dielectrics. Each charge has the lowest form that a search found near that site with the charge kept at the defect. Where a level lies outside the stack's gap, one of its charges is only metastable, and may lie several eV over a form that gives its carrier to the bands. A layer's band edges are calculated apart, in the same functional on a k-mesh, and lined up by the potential at its inner atoms. They are the bulk material's, and lack a thin layer's confinement, though a monolayer's are those of the lone sheet. A crystal's have r²SCAN's shift from spin–orbit coupling, which nothing else has, and a glass's lie in the tails of its bands. Against 10 measured levels of dangling bonds at Si and SiC under SiO₂, HSE06 was 0.58 eV off on average (28% of the gap). That failed our check, as it did no better between like cases than predicting no change. On Si its +1/0 levels were on average 0.31 eV too low (28%), and its 0/−1 levels 0.13 eV too high (12%). On SiC those of a C adatom over a second-layer C, which may not be the measured centre, were 2.01 eV too high (62%). Against 46 measured levels of main-group defects in bulk crystals, placed in the middle of such stacks' channels, HSE06 gave a value for 43, and was 0.13 eV off on average (7% of the gap). That missed our marks, but beat predicting no change between like cases. Against 24 measured levels of transition metals placed likewise, HSE06 was 0.18 eV off on average (13% of the gap). That passed our check. Against 9 measured levels in insulators, which are less surely assigned, HSE06 gave a value for 7, and was 0.54 eV off on average (8% of the insulator's calculated gap), mostly too low. That missed our marks, but beat predicting no change between like cases. Against 36 measured valence offsets at insulators, HSE06 was 0.73 eV off on average (36% of their size), mostly too low. That missed our marks, but beat predicting no change between like cases. HSE06's isotropic hyperfine couplings were a median of 22% from 9 measured ones. That missed our marks, but beat predicting no change between like cases."], "members": [{"member": "0%: interstitial O, in charge 0, 1.5 Å into the amorphous Al₂O₃ from interface 1, amorphous HfO₂ under amorphous Al₂O₃; in charge −2, 1.0 Å into the amorphous Al₂O₃ from interface 1, amorphous HfO₂ under amorphous Al₂O₃ (started beside O221), from the valence edge of amorphous HfO₂", "note": "A cell of twice the area moves HSE06's energy of charge −2 by +0.29 eV, so the values aren't converged to better than that. In HSE06's charge −1 the atoms that have moved or rebonded reach nearly or right across the cell, so that form may need its own periodic images. ", "HSE06": 2.01, "HISS": 2.52, "TASK": 1.19, "r²SCAN": 1.15}, {"member": "100%: interstitial O, in charge 0, 1.5 Å into the amorphous Al₂O₃ from interface 1, amorphous ZrO₂ under amorphous Al₂O₃; in charge −2, 0.9 Å into the amorphous Al₂O₃ from interface 1, amorphous ZrO₂ under amorphous Al₂O₃ (started beside O221), from the valence edge of amorphous ZrO₂", "note": "In charge +1 the atoms ended in different forms in HSE06 and r²SCAN, so part of their difference is one of structure. In HSE06's charge −2 the stack has rebonded well beyond the defect, and an atom over 5 Å away has moved by over 1 Å. Its energy and levels include that rearrangement. In HSE06's charge +1 the added atom has displaced one of the stack's own, which leaves O221 as the interstitial. In HSE06's charge +2 the added atom has pushed one of the stack's own over 2 Å away. The place given is the added atom's, and the trap may lie several Å from it. In HSE06's charge −1 and −2 the atoms that have moved or rebonded reach nearly or right across the cell, so that form may need its own periodic images. ", "HSE06": 1.52, "HISS": 2.09, "TASK": 0.6, "r²SCAN": 0.77}], "agreement": {"margin": 0.05, "HISS against HSE06": {"on_each_member's_sign": {"agree": 2, "disagree": 0}, "on_each_pair's_order": {"agree": 1, "disagree": 0}, "mean_difference": 0.54, "mean_absolute_difference_as_percent_of_the_mean_size": 30.6, "mean_absolute_difference_in_changes_between_members_as_percent_of_their_mean_size": 12.2}, "TASK against HSE06": {"on_each_member's_sign": {"agree": 2, "disagree": 0}, "on_each_pair's_order": {"agree": 1, "disagree": 0}, "mean_difference": -0.87, "mean_absolute_difference_as_percent_of_the_mean_size": 49.3, "mean_absolute_difference_in_changes_between_members_as_percent_of_their_mean_size": 20.4}, "r²SCAN against HSE06": {"on_each_member's_sign": {"agree": 2, "disagree": 0}, "on_each_pair's_order": {"agree": 1, "disagree": 0}, "mean_difference": -0.805, "mean_absolute_difference_as_percent_of_the_mean_size": 45.6, "mean_absolute_difference_in_changes_between_members_as_percent_of_their_mean_size": 22.4}}}, {"quantity": "the level −1/−2, in eV over the valence edge that each member names", "methods_and_checks": ["Plane-wave PAW DFT, with waves that fade out about a cutoff of 510 eV and end at 561, the one k-point (¼, ¼, ¼) and 0.01 eV of Gaussian smearing. The meta-GGA r²SCAN and the screened hybrid HSE06 each relaxed all the atoms, at a fixed lattice. Each cell is a periodic stack of 200 to 350 atoms or so, and a charge's images are corrected for in a model of layered dielectrics. Each charge has the lowest form that a search found near that site with the charge kept at the defect. Where a level lies outside the stack's gap, one of its charges is only metastable, and may lie several eV over a form that gives its carrier to the bands. A layer's band edges are calculated apart, in the same functional on a k-mesh, and lined up by the potential at its inner atoms. They are the bulk material's, and lack a thin layer's confinement, though a monolayer's are those of the lone sheet. A crystal's have r²SCAN's shift from spin–orbit coupling, which nothing else has, and a glass's lie in the tails of its bands. Against 10 measured levels of dangling bonds at Si and SiC under SiO₂, HSE06 was 0.58 eV off on average (28% of the gap). That failed our check, as it did no better between like cases than predicting no change. On Si its +1/0 levels were on average 0.31 eV too low (28%), and its 0/−1 levels 0.13 eV too high (12%). On SiC those of a C adatom over a second-layer C, which may not be the measured centre, were 2.01 eV too high (62%). Against 46 measured levels of main-group defects in bulk crystals, placed in the middle of such stacks' channels, HSE06 gave a value for 43, and was 0.13 eV off on average (7% of the gap). That missed our marks, but beat predicting no change between like cases. Against 24 measured levels of transition metals placed likewise, HSE06 was 0.18 eV off on average (13% of the gap). That passed our check. Against 9 measured levels in insulators, which are less surely assigned, HSE06 gave a value for 7, and was 0.54 eV off on average (8% of the insulator's calculated gap), mostly too low. That missed our marks, but beat predicting no change between like cases. Against 36 measured valence offsets at insulators, HSE06 was 0.73 eV off on average (36% of their size), mostly too low. That missed our marks, but beat predicting no change between like cases. HSE06's isotropic hyperfine couplings were a median of 22% from 9 measured ones. That missed our marks, but beat predicting no change between like cases."], "members": [{"member": "0%: interstitial O, in charge −1, 1.1 Å into the amorphous Al₂O₃ from interface 1, amorphous HfO₂ under amorphous Al₂O₃; in charge −2, 1.0 Å into the amorphous Al₂O₃ from interface 1, amorphous HfO₂ under amorphous Al₂O₃ (started beside O221), from the valence edge of amorphous HfO₂", "note": "In HSE06 these two charges are never the lowest together. A cell of twice the area moves HSE06's energy of charge −2 by +0.29 eV, so the values aren't converged to better than that. In HSE06's charge −1 the atoms that have moved or rebonded reach nearly or right across the cell, so that form may need its own periodic images. ", "HSE06": 1.26, "HISS": 1.62, "TASK": 0.65, "r²SCAN": 0.61}, {"member": "100%: interstitial O, in charge −1, 1.1 Å into the amorphous Al₂O₃ from interface 1, amorphous ZrO₂ under amorphous Al₂O₃; in charge −2, 0.9 Å into the amorphous Al₂O₃ from interface 1, amorphous ZrO₂ under amorphous Al₂O₃ (started beside O221), from the valence edge of amorphous ZrO₂", "note": "In HSE06 these two charges are never the lowest together. In charge +1 the atoms ended in different forms in HSE06 and r²SCAN, so part of their difference is one of structure. In HSE06's charge −2 the stack has rebonded well beyond the defect, and an atom over 5 Å away has moved by over 1 Å. Its energy and levels include that rearrangement. In HSE06's charge +1 the added atom has displaced one of the stack's own, which leaves O221 as the interstitial. In HSE06's charge +2 the added atom has pushed one of the stack's own over 2 Å away. The place given is the added atom's, and the trap may lie several Å from it. In HSE06's charge −1 and −2 the atoms that have moved or rebonded reach nearly or right across the cell, so that form may need its own periodic images. ", "HSE06": 0.61, "HISS": 1.09, "TASK": 0.09, "r²SCAN": 0.08}], "agreement": {"margin": 0.05, "HISS against HSE06": {"on_each_member's_sign": {"agree": 2, "disagree": 0}, "on_each_pair's_order": {"agree": 1, "disagree": 0}, "mean_difference": 0.42, "mean_absolute_difference_as_percent_of_the_mean_size": 44.9, "mean_absolute_difference_in_changes_between_members_as_percent_of_their_mean_size": 18.5}, "TASK against HSE06": {"on_each_member's_sign": {"agree": 2, "disagree": 0}, "on_each_pair's_order": {"agree": 1, "disagree": 0}, "mean_difference": -0.565, "mean_absolute_difference_as_percent_of_the_mean_size": 60.4, "mean_absolute_difference_in_changes_between_members_as_percent_of_their_mean_size": 13.8}, "r²SCAN against HSE06": {"on_each_member's_sign": {"agree": 2, "disagree": 0}, "on_each_pair's_order": {"agree": 1, "disagree": 0}, "mean_difference": -0.59, "mean_absolute_difference_as_percent_of_the_mean_size": 63.1, "mean_absolute_difference_in_changes_between_members_as_percent_of_their_mean_size": 18.5}}}]}